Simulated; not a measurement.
{"formula": "NbCoIrZn", "space_group": "F-43m", "property": "altermagnetism and spin splitting", "method": {"name": "r²SCAN", "program": "dft", "known_error": "Its classing of a given order agreed with a second analysis for all 137 antiferromagnets in our tests, so it is as sure as the calculated order and structure."}, "notes": ["The values leave out spin–orbit coupling.", "The remaining notes are on the crystal's structure and ground state.", "r²SCAN can give a metal moments that are too large, or that the real one lacks, and can choose the wrong order."], "caution": "The crystal's structure or ground state is in some doubt; see the notes after the results.", "values": {"is_altermagnet": false, "largest_spin_moment_within_a_sphere_μB": 1.59}, "structure": {"cell": {"a": 6.098}, "sites": [["Nb", "4a", 0, 0, 0], ["Co", "4c", 0.25, 0.25, 0.25], ["Ir", "4d", 0.75, 0.75, 0.75], ["Zn", "4b", 0.5, 0.5, 0.5]], "relaxed_in": "r²SCAN", "starting_structure": "a calculated one from the Alexandria database"}, "ground_state": {"method": "r²SCAN", "program": "dft", "energy_above_hull_meV_per_atom": 0, "magnetic_order": "antiferromagnetic"}, "notes_on_the_results": {"notes": ["In the calculated order, spins are opposed in 2/3 of the Co–Co pairs at 4.31 Å and in none at 6.09 Å. The real crystal's pattern can be another.", "It isn't an altermagnet, since a translation takes one spin's atoms to the other's, which makes the two spins' bands the same at every k-point. None of the orders that were searched is one.", "The remaining notes are on the crystal's structure and ground state.", "The crystal's relaxation moved far from the starting structure.", "The crystal's relaxation began in space group I-4m2 with 4 atoms in the primitive cell, and ended within 0.03 Å of the higher symmetry of space group F-43m."]}}